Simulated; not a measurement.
{"formula": "KScHBP2O9", "space_group": "P-1", "property": "infrared spectrum", "method": {"name": "r²SCAN, from the harmonic vibrations at Γ and the Born charges", "program": "dft", "known_error": "In our tests of r²SCAN on 200 measured infrared and Raman lines of 41 crystals, half of the frequencies were within 1.6% and nine in ten within 7%, soft ones worst, but no intensity was compared with a measurement."}, "notes": ["By symmetry, the optical modes are 45Ag, seen in Raman spectra alone; and 42Au, seen in infrared spectra alone.", "Only a few kinds of bond are examined in naming a mode's motion, so it may also stretch others.", "The lines are at their harmonic, transverse frequencies. Stability away from Γ wasn't calculated. Intensities are areas, averaged over directions and for a mole of the formula as it's written. A relative one has the largest as 100, and is null where symmetry forbids the line. Only the main shares of the kinetic energy are given.", "Harmonic stretches of bonds to H lie several per cent above the real ones.", "The remaining notes are on the crystal's structure and ground state.", "The gap in r²SCAN is typically 20 to 30% too narrow, by our tests."], "caution": "Some of these results are doubtful; see the notes after them.", "structure": {"cell": {"a": 5.277, "b": 8.327, "c": 8.33, "alpha": 88.69, "beta": 79.77, "gamma": 86.8}, "sites": [["K", "2i", 0.2208, 0.3205, 0.119], ["Sc", "2i", 0.2201, 0.8027, 0.1983], ["H", "2i", 0.0911, 0.8741, 0.5222], ["B", "2i", 0.3909, 0.7289, 0.5613], ["P", "2i", 0.2868, 0.9427, 0.8068], ["P", "2i", 0.3073, 0.426, 0.7015], ["O", "2i", 0.0384, 0.998, 0.7445], ["O", "2i", 0.0614, 0.3646, 0.8], ["O", "2i", 0.2202, 0.8043, 0.4568], ["O", "2i", 0.2212, 0.8264, 0.952], ["O", "2i", 0.2432, 0.6059, 0.6647], ["O", "2i", 0.3732, 0.3387, 0.5353], ["O", "2i", 0.437, 0.0812, 0.8475], ["O", "2i", 0.4691, 0.8467, 0.6679], ["O", "2i", 0.4677, 0.5921, 0.2063]], "relaxed_in": "r²SCAN", "starting_structure": "a measured one from the Crystallography Open Database"}, "values": {"infrared_active_lines": 42, "strongest_line_cm-1": 968, "its_intensity_km_per_mol": 1665, "total_intensity_km_per_mol": 12722, "highest_polar_longitudinal_frequency_cm-1": 3697, "lines": [{"frequency_cm-1": 73, "symmetry": "Ag", "relative_intensity": null, "raman_active": true, "kinetic_energy": "O 59%"}, {"frequency_cm-1": 94, "symmetry": "Ag", "relative_intensity": null, "raman_active": true, "kinetic_energy": "O 49%, K 25%"}, {"frequency_cm-1": 99, "symmetry": "Ag", "relative_intensity": null, "raman_active": true, "kinetic_energy": "K 66%, O 26%"}, {"frequency_cm-1": 105, "symmetry": "Au", "relative_intensity": 3, "raman_active": false, "kinetic_energy": "K 85%"}, {"frequency_cm-1": 105, "symmetry": "Ag", "relative_intensity": null, "raman_active": true, "kinetic_energy": "K 63%, O 21%"}, {"frequency_cm-1": 111, "symmetry": "Au", "relative_intensity": 2, "raman_active": false, "kinetic_energy": "K 67%, O 26%"}, {"frequency_cm-1": 122, "symmetry": "Ag", "relative_intensity": null, "raman_active": true, "kinetic_energy": "O 45%, K 41%"}, {"frequency_cm-1": 128, "symmetry": "Ag", "relative_intensity": null, "raman_active": true, "kinetic_energy": "K 62%, O 28%"}, {"frequency_cm-1": 130, "symmetry": "Au", "relative_intensity": 0, "raman_active": false, "kinetic_energy": "O 74%, K 17%", "motion": "bends H₂B₂P₄O₁₈ groups"}, {"frequency_cm-1": 135, "symmetry": "Au", "relative_intensity": 3, "raman_active": false, "kinetic_energy": "K 85%"}, {"frequency_cm-1": 143, "symmetry": "Ag", "relative_intensity": null, "raman_active": true, "kinetic_energy": "O 62%, K 18%, P 16%"}, {"frequency_cm-1": 156, "symmetry": "Au", "relative_intensity": 0, "raman_active": false, "kinetic_energy": "O 81%", "motion": "bends H₂B₂P₄O₁₈ groups"}, {"frequency_cm-1": 156, "symmetry": "Ag", "relative_intensity": null, "raman_active": true, "kinetic_energy": "O 84%", "motion": "bends H₂B₂P₄O₁₈ groups"}, {"frequency_cm-1": 165, "symmetry": "Au", "relative_intensity": 0, "raman_active": false, "kinetic_energy": "O 78%, P 16%", "motion": "bends H₂B₂P₄O₁₈ groups"}, {"frequency_cm-1": 168, "symmetry": "Ag", "relative_intensity": null, "raman_active": true, "kinetic_energy": "O 73%", "motion": "bends H₂B₂P₄O₁₈ groups"}, {"frequency_cm-1": 178, "symmetry": "Ag", "relative_intensity": null, "raman_active": true, "kinetic_energy": "O 85%", "motion": "bends H₂B₂P₄O₁₈ groups"}, {"frequency_cm-1": 191, "symmetry": "Au", "relative_intensity": 2, "raman_active": false, "kinetic_energy": "O 79%", "motion": "bends H₂B₂P₄O₁₈ groups"}, {"frequency_cm-1": 202, "symmetry": "Ag", "relative_intensity": null, "raman_active": true, "kinetic_energy": "O 81%", "motion": "bends H₂B₂P₄O₁₈ groups"}, {"frequency_cm-1": 204, "symmetry": "Au", "relative_intensity": 0, "raman_active": false, "kinetic_energy": "O 92%", "motion": "bends H₂B₂P₄O₁₈ groups"}, {"frequency_cm-1": 220, "symmetry": "Ag", "relative_intensity": null, "raman_active": true, "kinetic_energy": "O 68%, P 16%", "motion": "bends H₂B₂P₄O₁₈ groups"}, {"frequency_cm-1": 231, "symmetry": "Au", "relative_intensity": 2, "raman_active": false, "kinetic_energy": "O 78%", "motion": "bends H₂B₂P₄O₁₈ groups"}, {"frequency_cm-1": 244, "symmetry": "Ag", "relative_intensity": null, "raman_active": true, "kinetic_energy": "O 71%, P 20%", "motion": "bends H₂B₂P₄O₁₈ groups"}, {"frequency_cm-1": 254, "symmetry": "Au", "relative_intensity": 1, "raman_active": false, "kinetic_energy": "O 68%, Sc 21%", "motion": "bends H₂B₂P₄O₁₈ groups"}, {"frequency_cm-1": 265, "symmetry": "Ag", "relative_intensity": null, "raman_active": true, "kinetic_energy": "Sc 45%, O 44%"}, {"frequency_cm-1": 281, "symmetry": "Au", "relative_intensity": 19, "raman_active": false, "kinetic_energy": "Sc 46%, O 44%"}, {"frequency_cm-1": 287, "symmetry": "Ag", "relative_intensity": null, "raman_active": true, "kinetic_energy": "O 56%, Sc 30%", "motion": "bends H₂B₂P₄O₁₈ groups"}, {"frequency_cm-1": 293, "symmetry": "Au", "relative_intensity": 6, "raman_active": false, "kinetic_energy": "O 74%", "motion": "bends H₂B₂P₄O₁₈ groups"}, {"frequency_cm-1": 296, "symmetry": "Ag", "relative_intensity": null, "raman_active": true, "kinetic_energy": "O 54%, Sc 33%", "motion": "bends H₂B₂P₄O₁₈ groups"}, {"frequency_cm-1": 309, "symmetry": "Au", "relative_intensity": 9, "raman_active": false, "kinetic_energy": "O 56%, Sc 35%", "motion": "bends H₂B₂P₄O₁₈ groups"}, {"frequency_cm-1": 319, "symmetry": "Au", "relative_intensity": 30, "raman_active": false, "kinetic_energy": "O 50%, Sc 38%"}, {"frequency_cm-1": 329, "symmetry": "Ag", "relative_intensity": null, "raman_active": true, "kinetic_energy": "O 44%, Sc 33%", "motion": "bends H₂B₂P₄O₁₈ groups"}, {"frequency_cm-1": 333, "symmetry": "Au", "relative_intensity": 15, "raman_active": false, "kinetic_energy": "O 80%, Sc 17%", "motion": "bends H₂B₂P₄O₁₈ groups"}, {"frequency_cm-1": 341, "symmetry": "Au", "relative_intensity": 19, "raman_active": false, "kinetic_energy": "O 69%, Sc 15%", "motion": "bends H₂B₂P₄O₁₈ groups"}, {"frequency_cm-1": 350, "symmetry": "Ag", "relative_intensity": null, "raman_active": true, "kinetic_energy": "O 77%, H 16%", "motion": "bends H₂B₂P₄O₁₈ groups"}, {"frequency_cm-1": 358, "symmetry": "Ag", "relative_intensity": null, "raman_active": true, "kinetic_energy": "O 70%, Sc 17%", "motion": "bends H₂B₂P₄O₁₈ groups"}, {"frequency_cm-1": 363, "symmetry": "Ag", "relative_intensity": null, "raman_active": true, "kinetic_energy": "O 78%", "motion": "bends H₂B₂P₄O₁₈ groups"}, {"frequency_cm-1": 383, "symmetry": "Au", "relative_intensity": 3, "raman_active": false, "kinetic_energy": "O 92%", "motion": "bends H₂B₂P₄O₁₈ groups"}, {"frequency_cm-1": 407, "symmetry": "Au", "relative_intensity": 1, "raman_active": false, "kinetic_energy": "O 66%", "motion": "bends H₂B₂P₄O₁₈ groups"}, {"frequency_cm-1": 417, "symmetry": "Ag", "relative_intensity": null, "raman_active": true, "kinetic_energy": "O 85%", "motion": "bends H₂B₂P₄O₁₈ groups"}, {"frequency_cm-1": 419, "symmetry": "Au", "relative_intensity": 10, "raman_active": false, "kinetic_energy": "O 91%", "motion": "bends H₂B₂P₄O₁₈ groups"}, {"frequency_cm-1": 428, "symmetry": "Ag", "relative_intensity": null, "raman_active": true, "kinetic_energy": "O 73%", "motion": "bends H₂B₂P₄O₁₈ groups"}, {"frequency_cm-1": 444, "symmetry": "Au", "relative_intensity": 12, "raman_active": false, "kinetic_energy": "O 69%, H 21%", "motion": "bends H₂B₂P₄O₁₈ groups"}, {"frequency_cm-1": 452, "symmetry": "Ag", "relative_intensity": null, "raman_active": true, "kinetic_energy": "O 53%, H 35%", "motion": "bends H₂B₂P₄O₁₈ groups"}, {"frequency_cm-1": 483, "symmetry": "Ag", "relative_intensity": null, "raman_active": true, "kinetic_energy": "O 87%", "motion": "bends H₂B₂P₄O₁₈ groups"}, {"frequency_cm-1": 485, "symmetry": "Au", "relative_intensity": 9, "raman_active": false, "kinetic_energy": "O 53%, H 32%", "motion": "bends H₂B₂P₄O₁₈ groups"}, {"frequency_cm-1": 512, "symmetry": "Au", "relative_intensity": 10, "raman_active": false, "kinetic_energy": "O 82%", "motion": "bends H₂B₂P₄O₁₈ groups"}, {"frequency_cm-1": 517, "symmetry": "Ag", "relative_intensity": null, "raman_active": true, "kinetic_energy": "O 62%, P 26%", "motion": "bends H₂B₂P₄O₁₈ groups"}, {"frequency_cm-1": 519, "symmetry": "Ag", "relative_intensity": null, "raman_active": true, "kinetic_energy": "O 78%", "motion": "bends H₂B₂P₄O₁₈ groups"}, {"frequency_cm-1": 531, "symmetry": "Au", "relative_intensity": 20, "raman_active": false, "kinetic_energy": "O 65%, P 24%", "motion": "bends H₂B₂P₄O₁₈ groups"}, {"frequency_cm-1": 544, "symmetry": "Au", "relative_intensity": 0, "raman_active": false, "kinetic_energy": "O 71%, P 21%", "motion": "bends H₂B₂P₄O₁₈ groups"}, {"frequency_cm-1": 549, "symmetry": "Ag", "relative_intensity": null, "raman_active": true, "kinetic_energy": "O 64%, P 25%", "motion": "bends H₂B₂P₄O₁₈ groups"}, {"frequency_cm-1": 564, "symmetry": "Au", "relative_intensity": 9, "raman_active": false, "kinetic_energy": "O 61%, P 30%", "motion": "bends H₂B₂P₄O₁₈ groups"}, {"frequency_cm-1": 564, "symmetry": "Ag", "relative_intensity": null, "raman_active": true, "kinetic_energy": "O 70%", "motion": "bends H₂B₂P₄O₁₈ groups"}, {"frequency_cm-1": 592, "symmetry": "Au", "relative_intensity": 16, "raman_active": false, "kinetic_energy": "O 72%, P 17%", "motion": "bends H₂B₂P₄O₁₈ groups"}, {"frequency_cm-1": 611, "symmetry": "Ag", "relative_intensity": null, "raman_active": true, "kinetic_energy": "O 80%, P 15%", "motion": "bends H₂B₂P₄O₁₈ groups"}, {"frequency_cm-1": 614, "symmetry": "Ag", "relative_intensity": null, "raman_active": true, "kinetic_energy": "O 67%, P 25%", "motion": "bends H₂B₂P₄O₁₈ groups"}, {"frequency_cm-1": 621, "symmetry": "Au", "relative_intensity": 4, "raman_active": false, "kinetic_energy": "O 73%, P 15%", "motion": "bends H₂B₂P₄O₁₈ groups"}, {"frequency_cm-1": 635, "symmetry": "Au", "relative_intensity": 0, "raman_active": false, "kinetic_energy": "O 74%, P 19%", "motion": "bends H₂B₂P₄O₁₈ groups"}, {"frequency_cm-1": 637, "symmetry": "Ag", "relative_intensity": null, "raman_active": true, "kinetic_energy": "O 78%", "motion": "bends H₂B₂P₄O₁₈ groups"}, {"frequency_cm-1": 684, "symmetry": "Ag", "relative_intensity": null, "raman_active": true, "kinetic_energy": "O 79%"}, {"frequency_cm-1": 706, "symmetry": "Au", "relative_intensity": 5, "raman_active": false, "kinetic_energy": "O 72%, P 24%"}, {"frequency_cm-1": 842, "symmetry": "Au", "relative_intensity": 29, "raman_active": false, "kinetic_energy": "B 51%, O 39%"}, {"frequency_cm-1": 874, "symmetry": "Ag", "relative_intensity": null, "raman_active": true, "kinetic_energy": "B 47%, O 46%"}, {"frequency_cm-1": 889, "symmetry": "Au", "relative_intensity": 18, "raman_active": false, "kinetic_energy": "B 47%, O 37%"}, {"frequency_cm-1": 914, "symmetry": "Ag", "relative_intensity": null, "raman_active": true, "kinetic_energy": "B 54%, O 27%", "motion": "stretches B–O antisymmetrically"}, {"frequency_cm-1": 956, "symmetry": "Ag", "relative_intensity": null, "raman_active": true, "kinetic_energy": "O 50%, B 35%"}, {"frequency_cm-1": 968, "symmetry": "Au", "relative_intensity": 100, "raman_active": false, "kinetic_energy": "O 68%, P 29%", "motion": "stretches P–O"}, {"frequency_cm-1": 979, "symmetry": "Au", "relative_intensity": 70, "raman_active": false, "kinetic_energy": "B 53%, O 42%", "motion": "stretches B–O antisymmetrically"}, {"frequency_cm-1": 1001, "symmetry": "Ag", "relative_intensity": null, "raman_active": true, "kinetic_energy": "O 64%, P 22%", "motion": "stretches P–O"}, {"frequency_cm-1": 1016, "symmetry": "Ag", "relative_intensity": null, "raman_active": true, "kinetic_energy": "O 69%, P 28%", "motion": "stretches P–O antisymmetrically"}, {"frequency_cm-1": 1030, "symmetry": "Au", "relative_intensity": 90, "raman_active": false, "kinetic_energy": "O 55%, P 36%", "motion": "stretches P–O"}, {"frequency_cm-1": 1031, "symmetry": "Ag", "relative_intensity": null, "raman_active": true, "kinetic_energy": "O 57%, P 38%", "motion": "stretches P–O antisymmetrically"}, {"frequency_cm-1": 1042, "symmetry": "Au", "relative_intensity": 25, "raman_active": false, "kinetic_energy": "O 58%, B 22%", "motion": "stretches P–O"}, {"frequency_cm-1": 1054, "symmetry": "Ag", "relative_intensity": null, "raman_active": true, "kinetic_energy": "O 62%, B 22%", "motion": "stretches P–O"}, {"frequency_cm-1": 1069, "symmetry": "Au", "relative_intensity": 64, "raman_active": false, "kinetic_energy": "O 67%, P 22%", "motion": "stretches P–O"}, {"frequency_cm-1": 1079, "symmetry": "Au", "relative_intensity": 58, "raman_active": false, "kinetic_energy": "O 55%, P 35%", "motion": "stretches P–O antisymmetrically"}, {"frequency_cm-1": 1079, "symmetry": "Ag", "relative_intensity": null, "raman_active": true, "kinetic_energy": "O 56%, P 33%", "motion": "stretches P–O antisymmetrically"}, {"frequency_cm-1": 1102, "symmetry": "Ag", "relative_intensity": null, "raman_active": true, "kinetic_energy": "O 66%, P 31%", "motion": "stretches P–O antisymmetrically"}, {"frequency_cm-1": 1110, "symmetry": "Au", "relative_intensity": 18, "raman_active": false, "kinetic_energy": "O 69%, P 16%", "motion": "stretches P–O"}, {"frequency_cm-1": 1116, "symmetry": "Ag", "relative_intensity": null, "raman_active": true, "kinetic_energy": "O 63%", "motion": "stretches P–O"}, {"frequency_cm-1": 1142, "symmetry": "Au", "relative_intensity": 12, "raman_active": false, "kinetic_energy": "O 70%, P 27%", "motion": "stretches P–O antisymmetrically"}, {"frequency_cm-1": 1166, "symmetry": "Ag", "relative_intensity": null, "raman_active": true, "kinetic_energy": "O 66%, P 33%", "motion": "stretches P–O symmetrically"}, {"frequency_cm-1": 1175, "symmetry": "Au", "relative_intensity": 7, "raman_active": false, "kinetic_energy": "O 63%, P 34%", "motion": "stretches P–O antisymmetrically"}, {"frequency_cm-1": 1240, "symmetry": "Ag", "relative_intensity": null, "raman_active": true, "kinetic_energy": "H 59%, B 24%", "motion": "bends H₂B₂P₄O₁₈ groups"}, {"frequency_cm-1": 1253, "symmetry": "Au", "relative_intensity": 32, "raman_active": false, "kinetic_energy": "H 52%, B 25%, O 19%", "motion": "bends H₂B₂P₄O₁₈ groups"}, {"frequency_cm-1": 3690, "symmetry": "Au", "relative_intensity": 27, "raman_active": false, "kinetic_energy": "H 94%", "motion": "stretches O–H"}, {"frequency_cm-1": 3692, "symmetry": "Ag", "relative_intensity": null, "raman_active": true, "kinetic_energy": "H 94%", "motion": "stretches O–H"}]}, "ground_state": {"method": "r²SCAN", "program": "dft", "energy_above_hull_meV_per_atom": 0, "magnetic_order": "none"}, "notes_on_the_results": {"notes": ["The second strongest line, at 1030 cm⁻¹, is 90% as strong as the strongest, so a small error could make them change places.", "The Born charges, as means over directions and each element's atoms, are 1.22 for K, 3.88 for Sc, 0.51 for H, 2.65 for B, 3.70 for P and −1.74 for O. A line's dipole needn't follow from the mean Born charges, since their principal values run from 2.04 to 3.04 for B and from −3.20 to −0.83 for O."]}, "run_times": {"this_property": ["r²SCAN DFPT Γ-point phonons, permittivity and Born charges with their ground state (30 atoms, 32 k-points, further k-points of its own for the field's response): 97 s on 16 vCPUs (Intel Xeon)."]}}